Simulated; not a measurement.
{"formula": "CrAsTe", "space_group": "P2_13", "property": "phonon spectrum", "method": {"name": "harmonic phonons by finite displacements in r²SCAN", "program": "The DFT code for the forces and phonopy 4.13 for the interpolation, with our own scripts for the force constants and sums", "known_error": "In our tests of r²SCAN on magnetic insulators, mostly with a U, the highest optical frequency at Γ, without any longitudinal shift, was typically 1% from the measured one and at worst 35% (17 crystals), and the entropy, which lacks the spins' part, up to 22% too low (4)."}, "notes": ["The force constants are from frozen waves at 4 distinct wavevectors, on a superlattice that is at least 12 Å across.", "The LO–TO splitting is from Born charges and ε∞ found by perturbation theory with PBEsol+U, on the crystal as relaxed in PBEsol+U, with a U of 2.8 eV on Cr, so the longitudinal modes and the highest frequency are less sure than the rest.", "The sums over the modes are given whether or not the crystal survives to each temperature, and leave out anharmonicity, thermal expansion and the spins' part.", "An instability between the calculated wavevectors could be missed, as could a weak one to a uniform strain.", "The Debye temperature is that of a Debye spectrum with the same mean frequency, and can lie far from the usual one, which rests on the sound waves.", "The dispersion's lines are in the reciprocal axes of the conventional cell, and run from Γ up to the wave that doubles the primitive cell. A point with * is interpolated, which is least sure for the lowest branches, and can make a real mode imaginary. At ζ = 0 the longitudinal modes have their shift for that direction.", "The values leave out spin–orbit coupling.", "The remaining notes are on the crystal's structure and ground state.", "r²SCAN can choose the wrong magnetic order, or give one to a crystal that really has none."], "caution": "The crystal's structure or ground state is in some doubt; see the notes after the results.", "values": {"has_imaginary_modes": false, "highest_frequency_cm-1": 254, "optical_frequencies_at_gamma_cm-1": [90, 90, 90, 94, 96, 96, 124, 124, 124, 145, 145, 145, 154, 154, 157, 157, 157, 204, 217, 217, 217, 217, 220, 220, 220, 238, 238, 238, 244, 244, 254, 254, 254], "frequencies_at_zone_boundary_cm-1": {"X": [64, 64, 66, 66, 104, 104, 106, 106, 112, 112, 117, 117, 132, 132, 136, 136, 150, 150, 157, 157, 212, 212, 217, 217, 224, 224, 232, 232, 239, 239, 245, 245, 250, 250, 251, 251], "M": [86, 86, 87, 87, 98, 98, 100, 100, 106, 106, 116, 116, 134, 134, 138, 138, 147, 147, 148, 148, 213, 213, 215, 215, 232, 232, 234, 234, 242, 242, 244, 244, 252, 252, 252, 252], "R": [94, 94, 94, 94, 94, 94, 94, 94, 109, 109, 109, 109, 136, 136, 136, 136, 150, 150, 150, 150, 213, 213, 213, 213, 236, 236, 236, 236, 245, 245, 245, 245, 252, 252, 252, 252]}, "dispersion_cm-1": {"(ζ, 0, 0)": {"ζ = 0": [0, 0, 0, 90, 90, 91, 94, 96, 96, 124, 124, 124, 145, 145, 145, 154, 154, 157, 157, 157, 204, 217, 217, 217, 217, 220, 220, 221, 238, 238, 238, 244, 244, 254, 254, 254], "ζ = 1/4*": [35, 36, 62, 84, 87, 95, 98, 101, 103, 118, 119, 120, 140, 141, 145, 146, 151, 153, 156, 157, 207, 213, 217, 218, 220, 223, 226, 227, 237, 240, 241, 245, 246, 252, 253, 253], "ζ = 1/2": [64, 64, 66, 66, 104, 104, 106, 106, 112, 112, 117, 117, 132, 132, 136, 136, 150, 150, 157, 157, 212, 212, 217, 217, 224, 224, 232, 232, 239, 239, 245, 245, 250, 250, 251, 251]}, "(ζ, ζ, 0)": {"ζ = 0": [0, 0, 0, 90, 90, 91, 94, 96, 96, 124, 124, 124, 145, 145, 145, 154, 154, 157, 157, 157, 204, 217, 217, 217, 217, 220, 220, 221, 238, 238, 238, 244, 244, 254, 254, 254], "ζ = 1/4*": [50, 55, 79, 89, 90, 97, 97, 99, 109, 112, 116, 118, 136, 139, 141, 145, 149, 152, 153, 157, 209, 214, 216, 217, 223, 228, 229, 232, 238, 240, 242, 247, 248, 251, 252, 253], "ζ = 1/2": [86, 86, 87, 87, 98, 98, 100, 100, 106, 106, 116, 116, 134, 134, 138, 138, 147, 147, 148, 148, 213, 213, 215, 215, 232, 232, 234, 234, 242, 242, 244, 244, 252, 252, 252, 252]}, "(ζ, ζ, ζ)": {"ζ = 0": [0, 0, 0, 90, 90, 91, 94, 96, 96, 124, 124, 124, 145, 145, 145, 154, 154, 157, 157, 157, 204, 217, 217, 217, 217, 220, 220, 221, 238, 238, 238, 244, 244, 254, 254, 254], "ζ = 1/4*": [63, 63, 86, 92, 93, 95, 102, 104, 109, 112, 112, 113, 134, 138, 140, 142, 144, 153, 153, 154, 211, 214, 215, 216, 225, 231, 231, 234, 240, 241, 243, 248, 249, 251, 251, 252], "ζ = 1/2": [94, 94, 94, 94, 94, 94, 94, 94, 109, 109, 109, 109, 136, 136, 136, 136, 150, 150, 150, 150, 213, 213, 213, 213, 236, 236, 236, 236, 245, 245, 245, 245, 252, 252, 252, 252]}}, "density_of_states": {"bin_width_cm-1": 20, "percent_of_modes": [0, 0, 1, 4, 12, 15, 8, 15, 0, 0, 11, 14, 19]}, "mean_frequency_cm-1": 168, "mean_frequency_by_element_cm-1": {"Cr": 213, "As": 165, "Te": 126}, "debye_temperature_of_the_mean_frequency_K": 322, "widest_gap_cm-1": 46, "branch_groups": [{"branches": 20, "range_cm-1": [0, 158], "kinetic_energy_percent": {"Te": 50, "As": 38, "Cr": 12}}, {"branches": 16, "range_cm-1": [204, 254], "kinetic_energy_percent": {"Cr": 60, "As": 28, "Te": 12}}], "zero_point_energy_meV_per_atom": 31.2, "vibrational_free_energy_meV_per_atom": {"50 K": 31, "100 K": 27, "200 K": 9, "298 K": -20, "600 K": -153, "1000 K": -388}, "vibrational_entropy_J_per_K_mol_atoms": {"50 K": 2.9, "100 K": 10.7, "200 K": 24.0, "298 K": 33.0, "600 K": 49.9, "1000 K": 62.5}, "isochoric_heat_capacity_J_per_K_mol_atoms": {"50 K": 6.8, "100 K": 15.7, "200 K": 21.8, "298 K": 23.5, "600 K": 24.6, "1000 K": 24.8}, "isochoric_specific_heat_at_298_K_J_per_g_K": 0.277, "mean_on_site_force_constant_N_per_m": {"Cr": 149, "As": 133, "Te": 137}, "rms_displacement_along_one_axis_at_298_K_Å": {"Cr": 0.074, "As": 0.078, "Te": 0.075}, "rms_displacement_along_one_axis_at_0_K_Å": {"Cr": 0.042, "As": 0.04, "Te": 0.035}}, "structure": {"cell": {"a": 6.39}, "sites": [["Cr", "4a", 0.2655, 0.2655, 0.2655], ["As", "4a", 0.8689, 0.8689, 0.8689], ["Te", "4a", 0.6325, 0.6325, 0.6325]], "relaxed_in": "r²SCAN", "starting_structure": "a calculated one from the Alexandria database"}, "ground_state": {"method": "r²SCAN", "program": "dft", "energy_above_hull_meV_per_atom": 5, "magnetic_order": "ferromagnetic"}, "notes_on_the_results": {"notes": ["The optical frequencies at Γ are without the shift of the longitudinal modes, which takes none above the highest.", "The zone's boundary is listed only where a wave doubles the cell. The softest mode there has 55% of its kinetic energy on Te, 28% on As and 17% on Cr, and moves the atoms mostly across the wavevector.", "The forces are those of its calculated ferromagnetic order at 0 K.", "The remaining notes are on the crystal's structure and ground state.", "Without a U, the gap in r²SCAN of a compound with moments on an open d shell can be several times too narrow."]}, "run_times": {"this_property": ["r²SCAN single point (12 atoms, 256 k-points, spin-polarised): 57 s on 4 vCPUs (AMD EPYC).", "r²SCAN single point, 28 runs (spin-polarised): from 52 s (12 atoms, 256 k-points) to 3.7 min (24 atoms, 128 k-points) on 16 vCPUs (AMD EPYC), summing to 65 min.", "PBEsol+U single point, 14 runs (12 atoms, spin-polarised): from 6 s (3×3×3 k-mesh, light settings) to 36 s (256 k-points) on 4 vCPUs (AMD EPYC), summing to 3.4 min.", "PBEsol+U search for the lowest filling of the orbitals, 2 runs (12 atoms, 3×3×3 k-mesh, spin-polarised, light settings): 6 to 9 s each on 4 vCPUs (AMD EPYC).", "PBEsol+U relaxation (12 atoms, 5×5×5 k-mesh, spin-polarised, 5 steps): 14 s on 16 vCPUs (AMD EPYC).", "PBEsol+U single point with band energies, 4 runs (12 atoms, 250 k-points, spin-polarised): from 26 s (bands at 4 k-points) to 51 s (bands at 37 k-points) on 4 vCPUs (AMD EPYC), summing to 2.3 min.", "PBEsol+U single point with band energies (12 atoms, 250 k-points, bands at 42 k-points, spin-polarised): 18 s on 16 vCPUs (AMD EPYC).", "PBEsol+U DFPT permittivity and Born charges with their ground state (12 atoms, 250 k-points, further k-points of its own for the field's response, spin-polarised): 60 s on 16 vCPUs (AMD EPYC).", "phonopy, phonon spectrum and thermal properties from given force constants (12 atoms): 2 s on 4 vCPUs (Intel Xeon).", "phonopy, phonon density of states from given force constants (12 atoms): 2 s on 4 vCPUs (Intel Xeon).", "phonopy, phonon dispersion from given force constants (12 atoms): 2 s on 4 vCPUs (Intel Xeon).", "Together these used 18 vCPU-hours."]}}